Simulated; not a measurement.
{"material": "amorphous SiO₂/largely crystalline HfO₂ with an oxide layer of 75% Lu and 25% Ti", "family": "dipole layers between amorphous silica and largely crystalline hafnia", "design": {"dopant": "Lu", "codopant": "Ti", "share": 25}, "added_cations_1e14_per_cm2": {"Lu": 5.44, "Ti": 1.81}, "method": "Learned potentials made this structure. NEP89 quenched the two films, and PET-MAD relaxed them, and then, with every mass set to 25 u, melted the middle of the stack at 5000 K, held it at 3200 K for 4.5 ps, cooled it to 1400 K in 9 ps and then to 100 K, and relaxed it. r²SCAN at 500 eV (PAW, Γ point, dipole correction) then relaxed it for up to 12 steps, towards 0.12 eV/Å. Atoms tagged 0 stayed where the potentials put them, and those tagged 2 moved as one body. The undoped stacks' and crystalline oxides' values were calculated beforehand in the DFT code, with the same PAW files. A threshold shift is the vacuum step of a blank, which is the same stack with a layer of HfO₂, less this stack's.", "check_against_measurements": "This method missed its check: for six elements, differences between mean shifts were 0.32 V off, where 0.25 was allowed and predicting no change gives 0.44. That supports a large change's direction, and not its size. The other quantities are unchecked. No measured shift was compared for Lu. Measured with Ti alone, in other stacks: about +0.25 V for 1 nm of its oxide (Maeng et al., Applied Physics Letters 96, 082905, 2010).", "limits": "There is no silicon channel, gate metal or fixed charge, and the layer was put at the interface by hand. The potentials have no explicit long-range electrostatics. PET-MAD's energies favour large dipoles more than r²SCAN's do, so it probably exaggerates differences between layers. The slab's free faces can set its gap. The melt's height is fixed by an assumed volume for each oxide, which the added thickness mostly repeats.", "note": "This is one small glass. Its step scatters from glass to glass by 0.6 to 1.2 V, depending on the layer, so only the mean of many is a prediction. A state's shares are as the DFT code divides it among the atoms, and another division would give other shares.", "zero_of_the_shifts": "The blank only adds HfO₂ to HfO₂, which should shift nothing, yet its vacuum step lies 0.26 ± 0.05 V from that of the stack with no layer, for an unknown cause. So the zero of these shifts is unsure by about that much, and those from the blank were mostly more negative than the measured ones. This layer's mean shift is negative from the blank and positive from the stack with no layer, so the calculation doesn't show which way it moves a threshold.", "threshold_shift_of_all_cells_V": {"mean": -0.221, "standard_error": 0.071, "cells": 128, "mean_from_the_stack_with_no_layer": 0.044}, "r2SCAN": {"vacuum_step_hafnia_less_silica_eV": -2.063, "slab_gap_eV": 3.064, "highest_filled_state_shares": {"O": 0.88, "Si": 0.03, "Hf": 0.0, "Ti": 0.0, "Lu": 0.09}, "lowest_empty_state_shares": {"O": 0.19, "Si": 0.0, "Hf": 0.02, "Ti": 0.76, "Lu": 0.02}, "threshold_shift_V": 0.241, "largest_force_left_eV_per_angstrom": 0.082, "dopants": {"Lu": {"effective_coordination_number": 5.3, "oxygen_bond_angstrom": 2.205, "share_of_its_oxygens_on_Si": 0.43, "share_of_its_oxygens_on_Hf": 0.6}, "Ti": {"effective_coordination_number": 5.15, "oxygen_bond_angstrom": 1.914, "share_of_its_oxygens_on_Si": 0.33, "share_of_its_oxygens_on_Hf": 0.56}}, "Si_O_Si_bridges": 42, "oxygens_on_one_Si": 13, "O_O_bonds": 0}, "structure_from_the_learned_potentials": {"cell_angstrom": [10.5, 10.5, 29.0], "elements": "O O Si O O O O O O Si Si Si Si O O Si O Si O O O Si Si O O Si O O Si O O O O Si O Si Si O O Si O O O O O O O O Si O O O Si O O O O Si Si Si Si O Si Si O O O O O Si O O Hf O O Hf O Hf Hf O O O Hf Hf O O Hf O Hf O Hf O O O Hf O Hf O O O O O Hf O O O O O O O O O O O O O O O O Hf O O Hf Hf O O O Hf O O Hf Hf O O O Hf O O Hf Hf O Hf Hf Hf O O O Ti O O Ti O Lu Lu O Lu O O Lu O O Lu Lu O O", "tags": "110010010100100011101110111010101001111001101001011001010110000100111010212121212121211122222212111112212222111211112111111211222211222212212122111111111111111111111", "positions_angstrom": [[3.662, 10.446, 11.292], [4.822, 6.003, 11.941], [0.344, 5.976, 6.338], [9.718, 9.804, 5.527], [5.974, 1.909, 15.959], [4.152, 6.838, 8.025], [7.251, 0.693, 5.411], [1.428, 5.867, 14.781], [0.529, 8.757, 7.645], [5.897, 7.018, 12.527], [0.458, 9.596, 9.018], [3.5, 6.407, 6.598], [5.479, 1.118, 14.629], [6.832, 5.11, 6.888], [0.654, 3.058, 8.07], [5.507, 4.121, 6.757], [6.909, 10.392, 9.862], [9.383, 9.429, 11.752], [7.983, 5.652, 9.277], [6.113, 8.684, 8.031], [2.292, 1.944, 9.906], [4.937, 3.633, 9.832], [7.478, 5.216, 10.75], [4.323, 5.068, 6.141], [5.302, 8.508, 12.565], [2.932, 8.751, 10.949], [4.76, 2.147, 10.482], [5.189, 3.599, 8.265], [0.808, 2.087, 9.322], [5.562, 2.706, 5.885], [8.436, 4.191, 11.528], [8.28, 10.356, 7.614], [9.131, 1.41, 14.691], [6.818, 10.139, 8.298], [4.544, 0.043, 5.495], [3.359, 1.505, 11.007], [10.002, 3.786, 11.564], [4.335, 8.489, 10.042], [9.739, 9.322, 10.149], [5.759, 1.071, 6.048], [3.595, 9.379, 7.645], [9.325, 6.233, 14.712], [10.292, 2.651, 10.425], [9.48, 6.137, 7.268], [2.893, 2.196, 12.395], [8.721, 3.647, 7.618], [3.735, 7.748, 5.636], [2.43, 8.636, 12.542], [0.486, 8.895, 6.011], [0.282, 5.159, 11.458], [7.878, 9.315, 12.399], [1.92, 6.02, 6.816], [4.563, 8.34, 8.449], [6.488, 6.739, 14.054], [1.916, 9.595, 5.566], [3.605, 4.522, 10.144], [0.292, 7.362, 5.442], [3.412, 5.643, 11.274], [10.205, 1.434, 13.485], [8.717, 0.44, 6.143], [3.476, 9.358, 6.017], [0.119, 4.393, 5.859], [10.071, 3.192, 6.854], [2.597, 1.893, 13.932], [9.642, 1.796, 6.141], [0.574, 0.648, 8.641], [2.656, 5.057, 12.599], [9.936, 8.12, 12.619], [9.996, 0.342, 12.31], [8.234, 5.179, 7.755], [7.225, 6.594, 11.621], [5.866, 0.78, 7.644], [6.738, 5.931, 22.062], [3.947, 6.863, 14.385], [4.989, 7.044, 21.771], [6.333, 9.54, 16.717], [6.737, 4.558, 23.534], [5.176, 4.85, 19.265], [1.491, 3.267, 23.162], [4.205, 4.992, 15.889], [3.24, 4.558, 23.533], [6.65, 0.692, 19.878], [8.49, 8.517, 23.158], [0.2, 9.119, 16.679], [1.492, 9.772, 21.576], [2.526, 6.932, 10.864], [8.397, 4.291, 19.391], [1.6, 9.294, 18.337], [3.238, 5.931, 22.06], [3.239, 9.808, 23.534], [10.239, 0.684, 22.058], [10.239, 4.56, 23.535], [3.24, 2.117, 23.589], [6.74, 7.367, 23.587], [1.423, 0.549, 19.138], [1.491, 4.522, 21.578], [10.387, 5.51, 16.231], [10.236, 5.159, 19.891], [1.931, 5.176, 17.62], [9.239, 9.111, 15.317], [3.845, 8.018, 19.187], [8.488, 4.522, 21.58], [8.49, 3.267, 23.162], [6.623, 8.819, 18.832], [10.239, 2.119, 23.586], [3.238, 7.366, 23.585], [4.989, 1.796, 21.772], [10.239, 7.37, 23.586], [0.262, 0.669, 17.273], [7.109, 7.722, 16.189], [2.68, 3.269, 14.766], [8.488, 9.772, 21.574], [5.735, 5.951, 17.627], [9.209, 8.683, 18.32], [10.278, 2.956, 12.944], [10.079, 0.605, 19.932], [8.489, 7.046, 21.771], [8.303, 2.705, 18.061], [7.003, 5.825, 19.875], [6.26, 1.928, 18.117], [3.277, 0.502, 19.95], [6.552, 3.384, 19.597], [8.394, 7.843, 14.119], [6.739, 0.681, 22.062], [3.756, 0.919, 14.6], [5.024, 0.202, 17.792], [10.238, 9.81, 23.528], [1.49, 8.517, 23.158], [4.989, 9.769, 21.577], [1.491, 1.798, 21.771], [8.362, 10.104, 19.342], [9.445, 1.933, 16.557], [4.99, 4.52, 21.576], [6.74, 2.117, 23.588], [6.74, 9.808, 23.533], [4.99, 8.515, 23.161], [1.752, 2.617, 18.718], [8.489, 1.798, 21.771], [3.239, 0.681, 22.062], [1.55, 4.45, 19.474], [1.489, 7.047, 21.77], [4.778, 9.616, 19.523], [10.238, 5.932, 22.062], [4.99, 3.266, 23.16], [7.764, 0.364, 17.431], [4.575, 8.136, 16.442], [5.756, 9.992, 14.88], [3.047, 5.247, 14.398], [1.953, 8.852, 15.723], [5.936, 1.42, 13.149], [5.366, 6.595, 15.801], [8.803, 5.314, 17.672], [3.565, 8.993, 14.325], [2.902, 3.418, 16.887], [0.45, 7.174, 17.123], [2.64, 7.552, 17.542], [1.192, 1.125, 14.153], [0.102, 3.484, 16.338], [1.014, 6.702, 12.602], [6.17, 4.321, 10.552], [1.754, 9.214, 9.929], [7.69, 7.063, 18.149], [6.033, 10.33, 11.691], [4.599, 3.233, 18.136], [3.288, 5.38, 19.911]]}, "structure_after_r2SCAN": {"cell_angstrom": [10.5, 10.5, 29.0], "elements": "O O Si O O O O O O Si Si Si Si O O Si O Si O O O Si Si O O Si O O Si O O O O Si O Si Si O O Si O O O O O O O O Si O O O Si O O O O Si Si Si Si O Si Si O O O O O Si O O Hf O O Hf O Hf Hf O O O Hf Hf O O Hf O Hf O Hf O O O Hf O Hf O O O O O Hf O O O O O O O O O O O O O O O O Hf O O Hf Hf O O O Hf O O Hf Hf O O O Hf O O Hf Hf O Hf Hf Hf O O O Ti O O Ti O Lu Lu O Lu O O Lu O O Lu Lu O O", "tags": "110010010100100011101110111010101001111001101001011001010110000100111010212121212121211122222212111112212222111211112111111211222211222212212122111111111111111111111", "positions_angstrom": [[3.699, 10.45, 11.308], [4.89, 6.182, 11.735], [0.344, 5.976, 6.338], [9.718, 9.804, 5.527], [6.074, 2.083, 15.889], [4.152, 6.838, 8.025], [7.251, 0.693, 5.411], [1.589, 5.901, 14.698], [0.529, 8.757, 7.645], [5.991, 7.071, 12.448], [0.458, 9.596, 9.018], [3.5, 6.407, 6.598], [5.609, 1.26, 14.571], [6.832, 5.11, 6.888], [0.654, 3.058, 8.07], [5.507, 4.121, 6.757], [6.936, 10.408, 9.856], [9.464, 9.453, 11.715], [7.997, 5.644, 9.272], [6.113, 8.684, 8.031], [2.34, 1.933, 9.847], [4.992, 3.633, 9.834], [7.534, 5.207, 10.748], [4.323, 5.068, 6.141], [5.444, 8.577, 12.582], [2.952, 8.768, 10.921], [4.81, 2.137, 10.462], [5.189, 3.599, 8.265], [0.838, 2.079, 9.304], [5.562, 2.706, 5.885], [8.521, 4.217, 11.53], [8.28, 10.356, 7.614], [9.243, 1.392, 14.625], [6.818, 10.139, 8.298], [4.544, 0.043, 5.495], [3.396, 1.501, 10.957], [10.082, 3.787, 11.544], [4.347, 8.505, 10.035], [9.728, 9.321, 10.108], [5.759, 1.071, 6.048], [3.595, 9.379, 7.645], [9.498, 6.249, 14.591], [10.332, 2.633, 10.422], [9.48, 6.137, 7.268], [2.936, 2.223, 12.329], [8.721, 3.647, 7.618], [3.735, 7.748, 5.636], [2.532, 8.583, 12.523], [0.486, 8.895, 6.011], [0.4, 5.134, 11.426], [7.979, 9.389, 12.4], [1.92, 6.02, 6.816], [4.563, 8.34, 8.449], [6.599, 6.703, 13.959], [1.916, 9.595, 5.566], [3.661, 4.532, 10.105], [0.292, 7.362, 5.442], [3.475, 5.713, 11.162], [10.331, 1.434, 13.432], [8.717, 0.44, 6.143], [3.476, 9.358, 6.017], [0.119, 4.393, 5.859], [10.071, 3.192, 6.854], [2.704, 1.924, 13.871], [9.642, 1.796, 6.141], [0.574, 0.648, 8.641], [2.823, 5.112, 12.533], [10.024, 8.129, 12.533], [10.153, 0.338, 12.255], [8.234, 5.179, 7.755], [7.324, 6.618, 11.577], [5.866, 0.78, 7.644], [6.971, 5.967, 21.924], [4.111, 6.885, 14.309], [5.222, 7.08, 21.633], [6.53, 9.577, 16.586], [6.97, 4.594, 23.396], [5.392, 4.909, 19.148], [1.724, 3.303, 23.024], [4.409, 4.995, 15.775], [3.473, 4.594, 23.395], [6.874, 0.738, 19.754], [8.723, 8.554, 23.02], [0.407, 9.117, 16.569], [1.725, 9.809, 21.438], [2.516, 6.951, 10.768], [8.624, 4.335, 19.259], [1.802, 9.287, 18.235], [3.471, 5.967, 21.922], [3.472, 9.844, 23.396], [10.472, 0.72, 21.92], [10.472, 4.597, 23.397], [3.473, 2.153, 23.451], [6.973, 7.403, 23.449], [1.638, 0.553, 19.01], [1.724, 4.558, 21.44], [10.569, 5.527, 16.112], [10.474, 5.197, 19.752], [2.155, 5.195, 17.493], [9.446, 9.114, 15.216], [4.088, 8.061, 19.043], [8.721, 4.558, 21.442], [8.723, 3.303, 23.024], [6.844, 8.869, 18.711], [10.472, 2.155, 23.448], [3.472, 7.403, 23.447], [5.222, 1.832, 21.634], [10.472, 7.406, 23.448], [0.493, 0.679, 17.154], [7.314, 7.766, 16.03], [2.805, 3.309, 14.684], [8.721, 9.808, 21.436], [5.929, 6.003, 17.508], [9.397, 8.716, 18.184], [10.381, 2.962, 12.92], [10.301, 0.635, 19.804], [8.722, 7.083, 21.633], [8.539, 2.728, 17.967], [7.236, 5.882, 19.748], [6.472, 1.994, 18.002], [3.496, 0.527, 19.819], [6.783, 3.449, 19.467], [8.522, 7.857, 14.062], [6.972, 0.718, 21.924], [3.891, 0.984, 14.546], [5.243, 0.252, 17.667], [10.472, 9.846, 23.39], [1.724, 8.554, 23.02], [5.222, 9.805, 21.439], [1.724, 1.835, 21.633], [8.576, 10.15, 19.194], [9.66, 1.939, 16.461], [5.223, 4.556, 21.438], [6.973, 2.153, 23.45], [6.973, 9.844, 23.395], [5.223, 8.551, 23.023], [1.966, 2.64, 18.602], [8.722, 1.834, 21.633], [3.472, 0.718, 21.924], [1.777, 4.477, 19.335], [1.722, 7.083, 21.632], [5.003, 9.663, 19.389], [10.471, 5.969, 21.924], [5.223, 3.302, 23.022], [7.961, 0.42, 17.287], [4.798, 8.193, 16.311], [5.953, 10.15, 14.796], [3.204, 5.269, 14.314], [2.161, 8.843, 15.627], [6.029, 1.601, 13.092], [5.533, 6.602, 15.674], [8.991, 5.353, 17.541], [3.753, 9.037, 14.224], [3.141, 3.426, 16.785], [0.641, 7.176, 17.023], [2.855, 7.562, 17.414], [1.312, 1.142, 14.127], [0.284, 3.508, 16.239], [1.089, 6.695, 12.577], [6.225, 4.293, 10.59], [1.749, 9.261, 9.956], [7.879, 7.1, 18.003], [6.124, 10.434, 11.702], [4.796, 3.293, 18.08], [3.501, 5.434, 19.786]]}, "run_times": ["melt and quench of 2 cells with the learned potential PET-MAD, 64 runs (165 atoms): 2,186 to 5,502 s each on 4 vCPUs (AMD EPYC, Intel Xeon).", "r²SCAN relaxation, 128 runs (165 atoms): 105 to 862 s each on 16 vCPUs (AMD EPYC, Intel Xeon).", "HSE06 single point, 4 runs (165 atoms): 472 to 562 s each on 16 vCPUs (AMD EPYC)."]}